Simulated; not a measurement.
{"formula": "BPO4", "space_group": "I-4", "property": "the gap and the moments in a hybrid functional", "method": {"name": "a hybrid functional, starting from the crystal as relaxed in r²SCAN", "program": "dft", "settings": {"hybrid": "PBE0"}, "run_in": "PBE0", "as_run": ["The DFT code calculated the crystal as relaxed in r²SCAN, with no atom moved, in PBE0, which has 25% exact exchange at every range, with the rest of exchange and correlation from PBE."], "in_general": "Bands and any moments are made self-consistent in the hybrid from the ground state's magnetic order, with atoms held and without spin–orbit coupling. The less a crystal screens, the more exact exchange it needs. In our tests against 125 nonmagnetic solids' measured gaps, HSE06 was mostly nearer where PBE0 gave under 5 eV, which averaged 0.5 too wide. PBE0 was nearer above. Beyond 6.5 eV both fell short. The DFT code gives the levels and the moments, and our own scripts find the band edges among them."}, "notes": ["The DFT code calculated the crystal as relaxed in r²SCAN, with no atom moved, in PBE0, which has 25% exact exchange at every range, with the rest of exchange and correlation from PBE."], "structure": {"cell": {"a": 4.352, "c": 6.659}, "sites": [["B", "2a", 0, 0, 0], ["P", "2c", 0, 0.5, 0.25], ["O", "8g", 0.1387, 0.2414, 0.1231]], "relaxed_in": "r²SCAN", "starting_structure": "a measured one from the Crystallography Open Database"}, "values": {"band_gap_by_PBE0_in_eV": 10.29}, "notes_on_the_results": {"notes": ["Band gap (PBE0): 10.29 eV, indirect, from the zone-boundary point k = (0, 0, 1) to Γ. The least direct gap is 10.53 eV, at Γ. r²SCAN's own gap is 8.26 eV, and its least direct gap is 8.47 eV. Here k is in the reciprocal axes of the conventional cell."]}, "run_times": {"this_calculation": ["PBE0 single point with band energies (6 atoms, 75 k-points, bands at 6 k-points): 8 s on 16 vCPUs (AMD EPYC)."]}}